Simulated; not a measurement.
{"formula": "Sc2CoSn6", "space_group": "Cmmm", "property": "Bader charges", "method": {"name": "r²SCAN, with Bader's analysis of the density", "program": "our DFT code", "known_error": "In our tests on over 100 crystals, our DFT code's and VASP's mean charges of an element differed by 0.01 e in the median, and by about 0.3 e at most, in perchlorates, where our DFT code's match a calculation with all the electrons."}, "notes": ["Sites are numbered by element in the order of the structure's list, and are given only where an element's atoms differ by 0.05 e or more.", "A Bader charge is not an oxidation state: in a salt it's usually smaller, and in an alloy it also counts how the atoms share the space.", "Our own script averages the atoms' charges, and gives any maximum of the density on a bond between two like atoms of a non-metal or metalloid to those atoms.", "Electrons between the atoms, as in an electride, count as an atom's unless the density has a maximum there.", "The values leave out spin–orbit coupling.", "The remaining notes are on the crystal's structure and ground state.", "r²SCAN puts the magnetic metals Cr, Fe and Co too low in energy beside many of their compounds, so one that has been made can seem unstable, most of all where that element is among its competing phases. r²SCAN puts grey tin, the reference for Sn, about 0.1 eV per atom too far below white tin, the metal (against the real difference in Mehl et al., arXiv:2010.07168). So a metal's formation energy can be about 0.1 eV too high for each Sn atom, as our fit to measured intermetallics also finds, with a wide scatter. That changes its energy above the hull only where elemental Sn is a competing phase."], "values": {"mean_charges_e": {"Sc": 1.44, "Co": -0.51, "Sn": -0.39}, "charges_of_unlike_sites_e": {"Sn1": -0.13, "Sn2": -0.11, "Sn3": -0.95}, "mean_basin_volumes_Å3": {"Sc": 13.1, "Co": 14.5, "Sn": 26.7}}, "structure": {"cell": {"a": 4.241, "b": 22.128, "c": 4.276}, "sites": [["Sc", "4i", 0, 0.1791, 0], ["Co", "2c", 0.5, 0, 0.5], ["Sn", "4i", 0, 0.4294, 0], ["Sn", "4j", 0, 0.071, 0.5], ["Sn", "4j", 0, 0.2955, 0.5]], "relaxed_in": "r²SCAN", "starting_structure": "a calculated one, made by putting other elements into a structure from the Materials Project or the Crystallography Open Database and relaxing it with the learned potential PET-OMat"}, "ground_state": {"method": "r²SCAN", "program": "our DFT code", "energy_above_hull_meV_per_atom": 28, "magnetic_order": "none"}, "run_times": {"this_property": ["Our DFT code, r²SCAN single point with Bader charges (9 atoms, 480 k-points): 74 s on 4 vCPUs (Intel Xeon)."]}}